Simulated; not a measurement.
{"formula": "Ca3GaN3", "space_group": "P6_3/m", "property": "spin–orbit splittings at the band edges", "method": {"name": "r²SCAN with spin–orbit coupling", "program": "dft", "known_error": "In our tests on 11 semiconductors with no atom heavier than tellurium, r²SCAN's split-off energies were typically 5% under the measured ones (in Carrier and Wei, arXiv:cond-mat/0403409), while its gaps are usually too narrow, and its spin splittings have had only one test against measurement (Sakano et al., arXiv:1205.3005)."}, "notes": ["The bands, and so the gap, were made self-consistent with spin–orbit coupling, with no atom moved.", "The crystal has an inversion, which with time reversal keeps every level twofold, so no band's spins are split.", "Coordinates of k are in the reciprocal axes of the conventional cell.", "The remaining notes are on the crystal's structure and ground state.", "The gap in r²SCAN is typically 20 to 30% too narrow, by our tests."], "caution": "The crystal's structure or ground state is in some doubt; see the notes after the results.", "values": {"r²SCAN_gap_without_the_coupling_eV": 1.3, "r²SCAN_gap_with_the_coupling_eV": 1.3, "valence_top_at": "near k = (0.42, 0.08, 0)", "conduction_bottom_at": "Γ", "valence_spin_splitting_meV": 0, "valence_spin_splitting_coefficient_α_eV_Å": 0, "conduction_spin_splitting_meV": 0, "conduction_spin_splitting_coefficient_α_eV_Å": 0}, "structure": {"cell": {"a": 7.157, "c": 5.05}, "sites": [["Ca", "6h", 0.3515, 0.069, 0.25], ["Ga", "2c", "1/3", "2/3", 0.25], ["N", "6h", 0.0832, 0.6934, 0.25]], "relaxed_in": "r²SCAN", "starting_structure": "a calculated one from the Materials Project"}, "ground_state": {"method": "r²SCAN", "program": "dft", "energy_above_hull_meV_per_atom": 0, "magnetic_order": "none"}, "notes_on_the_results": {"notes": ["Without the coupling, neither edge is a threefold level that lies clear of the other bands, so no split-off energy is given.", "The remaining notes are on the crystal's structure and ground state.", "Learned potentials relaxed some other structures of this formula and put them higher, and DFT didn't calculate them, so one may still be lower."]}, "run_times": {"this_property": ["r²SCAN+SOC single point with band energies (14 atoms, 80 k-points, with a search for the band edges over many further k-points): 11 s on 16 vCPUs (AMD EPYC)."]}}